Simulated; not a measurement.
{"formula": "GaS", "space_group": "P-6m2", "property": "point defect", "of": {"defect": "S vacancy", "site": ["S", "2g", 0, 0, 0.3525]}, "method": {"name": "DD-RSH-CAM supercell at one k-point, with the atoms held where r²SCAN+rVV10 left them after a search in PBEsol, and corrected for its size", "program": "VASP 6.6.1, with our DFT code for the band gap and the permittivities, and pydefect 0.10.1 for the correction", "known_error": "Seven anion vacancies' levels were 0.2 eV from measured ones on average."}, "notes": ["Charges from +2 to −2 were calculated, in a supercell of 56 atoms whose images lie 9.5 Å apart. There, at one mean-value k-point, away from Γ, VASP relaxed 16 defect structures with PBEsol, and then, with r²SCAN+rVV10, the best at each charge that the defect held. A relaxation stops, often at its first step in the second functional, once it is predicted to gain under 4 meV more in the first or 8 meV in the second, and that gain is counted. One that runs out of steps may have up to 50 meV left. The size correction (after Kumagai and Oba) uses a static permittivity of 5.4 to 9.5 by axis. Of two sites it is on the one that is lowest at a charge of 0, by 0.01 eV in PBEsol. Its other charges were started only there, and on another site its levels may differ.", "The remaining notes are on the crystal's structure and ground state.", "The gap in r²SCAN+rVV10 is typically 20 to 30% too narrow, by our tests."], "caution": "Some of these results are doubtful; see the notes after them.", "structure": {"cell": {"a": 3.58, "c": 15.522}, "sites": [["Ga", "2g", 0, 0, 0.0785], ["Ga", "2h", "1/3", "2/3", 0.4215], ["S", "2g", 0, 0, 0.3525], ["S", "2i", "2/3", "1/3", 0.1475]], "relaxed_in": "r²SCAN+rVV10", "starting_structure": "a calculated one from the Alexandria database"}, "values": {"stable_charges": null, "transition_levels": null}, "ground_state": {"method": "r²SCAN+rVV10", "program": "our DFT code", "energy_above_hull_meV_per_atom": 0, "magnetic_order": "none"}, "notes_on_the_results": {"notes": ["VASP then ran DD-RSH-CAM on five of the defect's structures and on the perfect cell, with the atoms held. Those are the states that were stable in r²SCAN or might become so, and the hybrid hasn't tested any other charge. The valence-band top is the perfect cell's highest level, moved by r²SCAN's step from its k-point to the true top, and the gap of 2.8 eV is DD-RSH-CAM's by our DFT code. DD-RSH-CAM's share of exact exchange falls from 100% at short range to 17% at long range, which is the inverse of the crystal's electronic permittivity, and is half way between at 0.4 Å.", "Its levels in DD-RSH-CAM aren't settled, since at a charge of +1 a carrier has a wide orbital, which in so small a cell gains up to 0.3 eV too much by exchange with itself.", "Counting from the valence-band top, the study from r²SCAN+rVV10's energies, in HSE06's gap of 2.4 eV, has (0/−1) at 1.67 eV; (−1/−2) at 2.15 eV. That puts (0/−1) 0.73 eV and (−1/−2) 0.25 eV below HSE06's conduction-band bottom.", "These further numbers aren't settled. By DD-RSH-CAM's own states, at +2, +1, 0, −1 and −2, (+1/0) lies 0.18 eV above the valence-band top, (0/−1) lies 0.68 eV below the conduction-band bottom and (−1/−2) lies 0.16 eV below the conduction-band bottom. The energy of so spread a hole depends on the cell. At its one k-point, the perfect crystal's highest filled level lies 0.58 eV below the valence-band top, and the hole gains up to 0.29 eV by exchange with itself."]}, "run_times": {"this_property": ["Our DFT code, r²SCAN DFPT permittivity and Born charges with their ground state (8 atoms, 128 k-points, further k-points of its own for the field's response): 19 s on 16 vCPUs (AMD EPYC).", "Our DFT code, RPA@r²SCAN dielectric matrix at one q-point with its ground state (8 atoms, 9 k-points, 719 empty bands, 150 eV screening cutoff): 38 s on 16 vCPUs (Intel Xeon).", "Our DFT code, DD-RSH-CAM single point (8 atoms, 98 k-points): 48 s on 16 vCPUs (Intel Xeon).", "Our DFT code, DD-RSH-CAM's screened stand-in single point with band energies (8 atoms, 98 k-points, bands at 3 k-points): 95 s on 16 vCPUs (Intel Xeon).", "Our DFT code, r²SCAN single point, 2 runs (8 atoms): 7 s (98 k-points) and 10 s (363 k-points) on 4 vCPUs (AMD EPYC).", "Our DFT code, r²SCAN single point with band energies, 2 runs (8 atoms, 98 k-points): 8 s (bands at 12 k-points) and 11 s (bands at 53 k-points) on 4 vCPUs (AMD EPYC).", "Our DFT code, HSE06 single point with band energies (8 atoms, 98 k-points, bands at 3 k-points): 39 s on 16 vCPUs (AMD EPYC).", "Our DFT code, r²SCAN single point with band energies (8 atoms, 128 k-points, bands at 4 k-points): 9 s on 4 vCPUs (Intel Xeon).", "Our DFT code, r²SCAN DFPT Γ-point phonons, permittivity and Born charges with their ground state (8 atoms, 128 k-points, further k-points of its own for the field's response): 27 s on 16 vCPUs (AMD EPYC).", "pydefect, finite-size charge corrections, 20 runs: 2 to 3 s each on 4 vCPUs, summing to 47 s.", "Its runs, timed or not, include those on the perfect crystal, and the semilocal search for the defect's structures."]}}